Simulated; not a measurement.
{"formula": "AgPd2F6", "space_group": "P4_2/mnm", "property": "band gap and magnetic moments under pressure", "method": {"name": "r²SCAN, from cells of slightly less and more volume with the shape and atoms relaxed, at 0 K", "program": "dft", "known_error": "In our tests of r²SCAN on nine mostly stiff crystals without moments, the gap's dE/d ln V was on average 1.0 eV from the measured one and its dE/dP 7 meV per GPa, though a soft crystal's error per GPa can be many times that, and those tests say nothing of a magnet's slopes."}, "notes": ["The remaining notes are on the crystal's structure and ground state.", "r²SCAN can choose the wrong magnetic order, or give one to a crystal that really has none."], "caution": "Some of these results are doubtful; see the notes after them.", "values": {"gap_slope_with_pressure_meV_per_GPa": -22.4, "gap_slope_with_log_volume_eV": 1.96, "least_direct_gap_slope_with_log_volume_eV": 0.88, "log_moment_slope_with_log_volume": -0.06, "hydrostatic_bulk_modulus_GPa": 87.8}, "structure": {"cell": {"a": 4.992, "c": 10.284}, "sites": [["Ag", "2a", 0, 0, 0], ["Pd", "4e", 0, 0, 0.3314], ["F", "4f", 0.3199, 0.3199, 0], ["F", "8j", 0.2903, 0.2903, 0.3218]], "relaxed_in": "r²SCAN", "starting_structure": "a calculated one from the Alexandria database"}, "ground_state": {"method": "r²SCAN", "program": "dft", "energy_above_hull_meV_per_atom": 42, "band_gap_eV": 0.19, "magnetic_order": "antiferromagnetic"}, "notes_on_the_results": {"notes": ["With 1% less and more volume (steps of 0.01 in ln V), and the shape and atoms relaxed, in the same magnetic order, the pressure changes by +0.90 and −0.86 GPa, which is a bulk modulus of 87.8 GPa. Each 1% of volume changes a by 0.50% and c by 0.00%.", "The r²SCAN gap changes by −19 meV when squeezed and by +20 meV when stretched, so dE/d ln V is 1.96 eV and dE/dP is −22.4 meV per GPa.", "The least direct gap changes by −9 meV when squeezed and by +9 meV when stretched, so its dE/d ln V is 0.88 eV and its dE/dP is −10.1 meV per GPa.", "The integral of the spin density's size, which is 0.30 μB per atom, changes by +0.06% when squeezed and by −0.06% when stretched, so d ln m/d ln V is −0.06.", "Its elastic constants give a hydrostatic bulk modulus of 77.9 GPa instead, so the modulus and any slopes are rough.", "A slope of under 1 eV in the volume is within the method's error, so even its sign is unsure.", "The remaining notes are on the crystal's structure and ground state.", "In its magnetic order, a distortion shifts atoms by up to 0.07 Å, which is averaged out in the structure that is given.", "Without a U, the gap in r²SCAN of a compound with moments on an open d shell can be several times too narrow."]}, "run_times": {"this_property": ["r²SCAN relaxation in a fixed cell, 7 runs (36 atoms, 72 k-points, spin-polarised): from 34 s (1 step) to 2.1 min (6 steps) on 16 vCPUs (AMD EPYC), summing to 7.8 min.", "r²SCAN single point with band energies, 3 runs (36 atoms, 72 k-points, bands at 52 k-points, spin-polarised): 59 to 87 s each on 16 vCPUs (AMD EPYC), summing to 3.6 min.", "Together these used 3.0 vCPU-hours."]}}